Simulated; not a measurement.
{"formula": "Mn2Ru3Ga", "space_group": "Cmmm", "property": "magnetic ground state among collinear orders", "method": {"name": "r²SCAN", "program": "dft", "known_error": "On metals of V to Ni other than oxides and halides in our tests, it told rightly whether a magnet has a net moment or is an antiferromagnet in 82 of 96, made strong magnets' net moments 14% too large on average, and gave moments to 13 of 22 that have no magnetic order. Its competing phases and elements may have used any of our builds. Put on one zero, their energies agreed within 0.13 meV per atom in nine of ten, but about one magnetic run in fifty ended in another state."}, "notes": ["The moments are spins alone, and a site's is that within a sphere whose radius is about 0.4 of its atom's shortest bond.", "A label such as Ru1 counts that element's sites, in the structure's order.", "Plain r²SCAN's moments in the antiferromagnetic metals that we tested were about right where the measured ones are large, but 1 to 2 μB too high where those are about 2 μB or less. Plain r²SCAN also gives moments, small or large, to many metals that have no magnetic order.", "r²SCAN's large moments on Mn made several metals' volumes over 5% too large in our tests."], "caution": "Some of these results are doubtful; see the notes after them.", "structure": {"cell": {"a": 4.21, "b": 12.629, "c": 3.019}, "sites": [["Mn", "4i", 0, 0.3319, 0], ["Ru", "2c", 0.5, 0, 0.5], ["Ru", "4j", 0, 0.1673, 0.5], ["Ga", "2a", 0, 0, 0]], "relaxed_in": "r²SCAN", "starting_structure": "a calculated one from the Alexandria database"}, "values": {"magnetic_order": "antiferromagnetic", "kind_of_order_is_decided_in_this_method": true, "net_moment_μB_per_formula_unit": 0.0, "site_moments_μB": {"Mn": [3.36, -3.36], "Ru1": [0.19, -0.19], "Ru2": [0.03, -0.03]}, "list_of_orders": [{"order": "the ground state's order (spins opposed in all of the Mn–Mn pairs at 2.97 Å, none at 3.00 Å and 4/7 at 4.23 Å)", "energy_meV_per_magnetic_atom": -14.6}, {"order": "parallel spins", "energy_meV_per_magnetic_atom": 0}, {"order": "spins opposed in half of the Mn–Mn pairs at 2.97 Å, all at 3.00 Å and 5/7 at 4.23 Å", "energy_meV_per_magnetic_atom": 13.5}, {"order": "spins opposed in none of the Mn–Mn pairs at 2.97 Å, none at 3.00 Å and 1/7 at 4.23 Å", "energy_meV_per_magnetic_atom": 43}]}, "ground_state": {"method": "r²SCAN", "program": "dft", "energy_above_hull_meV_per_atom": 31}, "notes_on_the_results": {"notes": ["By their coarse meshes of k-points, the list's energies can be several meV off.", "Spins are opposed in all of the Mn–Mn pairs at 2.95 Å and in none at 3.02 Å. The spins form alternating (100) layers, 2.1 Å apart.", "This is the lowest state found from 13 collinear starts. The list's distances and energies, per Mn, are from rougher runs with fewer k-points, on the structure relaxed from parallel spins. With the two compared states relaxed and with the full k-points, this state lies 16.8 meV per Mn below parallel spins. The list leaves out further states, from +49 up."]}}